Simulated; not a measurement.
{"formula": "Y5RhSe4", "space_group": "I4/mmm", "property": "plasma frequency and Fermi velocity", "method": {"name": "r²SCAN", "program": "The DFT code and BoltzTraP2 26.3.1", "known_error": "In our tests on 28 metals, its plasma frequencies missed the measured ones by 13% in the median and were mostly too high, most of all in the magnets Fe and FeSn, at 1.7 and 2.6 times the measured."}, "notes": ["BoltzTraP2 interpolated the bands from 572 irreducible k-points. The sums over the Fermi surface are at 300 K, without spin–orbit coupling. The plasma frequency is Drude's, unscreened. All electrons are taken to have one mean free path λ, which isn't calculated. Correlations that make electrons heavier are left out."], "values": {"plasma_frequency_eV": 3.36, "rms_fermi_velocity_1e5_m_per_s": 5.1, "resistivity_times_mean_free_path_1e-16_ohm_m2": 24.2, "lowest_plasma_frequency_eV": 1.53, "highest_plasma_frequency_eV": 3.97, "resistivity_times_mean_free_path_along_best_axis_1e-16_ohm_m2": 18.1, "resistivity_times_mean_free_path_along_worst_axis_1e-16_ohm_m2": 75.2}, "structure": {"cell": {"a": 4.06, "c": 29.065}, "sites": [["Y", "2a", 0, 0, 0], ["Y", "4e", 0, 0, 0.2062], ["Y", "4e", 0, 0, 0.4088], ["Rh", "2b", 0, 0, 0.5], ["Se", "4e", 0, 0, 0.1044], ["Se", "4e", 0, 0, 0.3058]], "relaxed_in": "r²SCAN", "starting_structure": "a calculated one from the Alexandria database"}, "ground_state": {"method": "r²SCAN", "program": "dft", "energy_above_hull_meV_per_atom": 49, "magnetic_order": "none"}, "notes_on_the_results": {"notes": ["The plasma frequency is 3.97 eV in the ab plane and 1.53 along c, with a root mean square of 3.36. On their own k-mesh, these sums have 0.40 states per eV and atom at the Fermi level.", "The resistivity times λ is 18.1 × 10⁻¹⁶ Ω m² in the ab plane and 75.2 along c, with a harmonic mean of 24.2."]}, "run_times": {"this_property": ["r²SCAN single point with band energies (10 atoms, 200 k-points, bands at 40 k-points): 20 s on 4 vCPUs (AMD EPYC).", "r²SCAN single point with band energies, 6 runs (10 atoms, 200 k-points): from 9 s (bands at 106 k-points) to 23 s (bands at 320 k-points) on 16 vCPUs (AMD EPYC), summing to 1.9 min.", "BoltzTraP2, band interpolation and Boltzmann transport, 4 runs (10 atoms, 6 bands): from 4 s (40 irreducible k-points) to 7 s (572 irreducible k-points) on 4 vCPUs (AMD EPYC), summing to 21 s.", "Together these used 33 vCPU-minutes."]}}